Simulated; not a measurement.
{"formula": "LaPuO5", "space_group": "C2/c", "property": "relaxed structure and formation energy", "method": {"name": "r²SCAN+U (U = 1 eV on Pu)", "program": "dft", "known_error": "On 18 oxides and halides of Np and Pu in our tests, each left out of the fit of its elements' energies, it missed measured formation enthalpies by 0.04 eV per atom on average, but, partly against estimated enthalpies, it put some halides 0.05 to 0.27 too low."}, "notes": ["A learned potential took the relaxation's first steps, and DFT finished it. No distortion of lower symmetry was looked for, except any that an order of spins or orbitals brings, so the crystal may be unstable against one.", "The values with spin–orbit coupling rest on a further run, with no atom moved and the spins started along c. All the others leave it out.", "The hull is built from a list of measured and predicted phases of these elements, in the same method. Most of those were relaxed by a learned potential and then loosely by DFT, which in a few left the potential's cell as it was.", "The energies of the metals with a U, and of O₂, F₂ and Cl₂, each have a shift that is fitted to measured formation enthalpies.", "The density takes Pu's mass number as 244.", "A label such as O1 counts that element's sites, in the structure's order.", "The formation energy is relative to double hcp La, Pu's fitted energy and O₂'s fitted energy.", "Our list of phases has no other structure of this formula, so none was compared.", "The moments on plutonium are the spins alone, without the orbital moment, which opposes the spin and is usually as large or larger. The real moments on plutonium, and their order, may be quite different, or they may vanish.", "Plutonium has no stable isotope, so this crystal is radioactive.", "Its gap is called direct or indirect in the zone of the magnetic cell, which is twice as large as the crystal's primitive cell and folds its bands.", "The formation energy isn't corrected for spin–orbit coupling.", "In our tests on NpO₂ and PuO₂, the gap in r²SCAN+U was 0.9 to 1.4 eV too narrow (against the measured gaps in McCleskey et al., J. Appl. Phys. 113, 013515, 2013).", "With spin–orbit coupling a gap in r²SCAN+U is usually too narrow, so it needn't be nearer the real one than the gap without.", "r²SCAN+U can choose the wrong magnetic order, or give one to a crystal that really has none."], "caution": "Some of these results are doubtful; see the notes after them.", "values": {"formation_energy_eV_per_atom": -2.885, "energy_above_hull_meV_per_atom": 98, "band_gap_eV": 1.93, "gap_is_direct": true, "least_direct_gap_eV": 1.93, "density_g_per_cm3": 6.53, "volume_Å3_per_atom": 16.82, "magnetic_order": "antiferromagnetic", "kind_of_order_is_decided_in_this_method": true, "net_moment_μB_per_formula_unit": 0.0, "band_gap_with_spin_orbit_eV": 1.45, "dimensions_of_bonding": 3, "is_polar": false, "nearest_neighbours_Å": {"Pu–O": 1.85, "La–O": 2.41}, "neighbours": {"La": "7 O at 2.41 to 2.58 Å [distorted LaO₇ pentagonal bipyramid]", "Pu": "6 O (2 at 1.85, 2 at 1.99 and 2 at 2.15 Å) [PuO₆ octahedron, uneven bonds, angles 81 to 99°]", "O1": "2 Pu at 2.15 Å (146° apart) and 1 La at 2.41 Å", "O2": "1 Pu at 1.99 Å and 2 La at 2.44 and 2.58 Å", "O3": "1 Pu at 1.85 Å and 1 La at 2.43 Å"}, "shortest_distances_of_other_pairs_Å": {"La–Pu": 3.67}, "lowest_mixture_of_other_formulas": [{"formula": "LaPuO4", "space_group": "R-3m", "share_of_atoms": 0.857, "formation_energy_eV_per_atom": -3.48, "structure_is_by_analogy": true}, {"formula": "O2", "share_of_atoms": 0.143}], "energy_above_that_mixture_meV_per_atom": 98}, "structure": {"cell": {"a": 9.489, "b": 6.686, "c": 8.243, "beta": 115.77}, "sites": [["La", "4e", 0, 0.455, 0.25], ["Pu", "4a", 0, 0, 0], ["O", "4e", 0, 0.0939, 0.25], ["O", "8f", 0.0047, 0.294, 0.968], ["O", "8f", 0.2169, 0.0076, 0.6102]], "relaxed_in": "r²SCAN+U (U = 1 eV on Pu)", "before_relaxation": {"source": "a calculated one from the Alexandria database", "space_group": "C2/c", "cell": {"a": 9.538, "b": 6.737, "c": 8.258, "beta": 115.52}, "sites": [["La", "4e", 0, 0.4551, 0.25], ["Pu", "4a", 0, 0, 0], ["O", "4e", 0, 0.0936, 0.25], ["O", "8f", 0.0052, 0.2937, 0.9678], ["O", "8f", 0.2198, 0.0087, 0.6111]]}}, "notes_on_the_results": {"notes": ["Through its 7 O, La shares edges with 2 La and 2 Pu, and corners with 4 Pu. Through its 6 O, Pu shares edges with 2 La, and corners with 4 La and 2 Pu (Pu–O–Pu 146°).", "The relaxed crystal is itself among the listed phases, one from Alexandria.", "Occupations of the f shells' natural orbitals, out of 1 for each spin, with U = 1 eV on Pu: Pu, majority 0.99, 0.59, 0.52, 0.36, 0.24 × 2, 0.20 and minority 0.50, 0.37, 0.26, 0.22, 0.20, 0.19, 0.00. These 5f orbitals are found without spin–orbit coupling, which would mix them, so the real states are combinations of them.", "The electrons with a U may settle in several states, and this is the lowest that a search found in this cell."]}, "run_times": {"relaxation_and_ground_state": ["The learned potential PET-OMat, first guess at the structure, which DFT may not use (14 atoms): 10 s on 4 vCPUs (AMD EPYC).", "r²SCAN+U single point, 12 runs: from 26 s (14 atoms, 32 k-points, light settings) to 2.6 min (28 atoms, 18 k-points, spin-polarised, light settings) on 4 vCPUs (Intel Xeon), summing to 12 min.", "r²SCAN+U single point, 9 runs (spin-polarised): from 17 s (28 atoms, 12 k-points, light settings) to 73 s (28 atoms, 96 k-points) on 16 vCPUs, summing to 4.7 min.", "r²SCAN+U search for the lowest filling of the orbitals, 2 runs (spin-polarised, light settings): 67 s (28 atoms, 8 k-points) and 2.9 min (14 atoms, 15 k-points) on 4 vCPUs (Intel Xeon).", "r²SCAN+U relaxation (14 atoms, 48 k-points, spin-polarised, 8 steps): 98 s on 16 vCPUs (Intel Xeon).", "r²SCAN+U single point with band energies, 4 runs (28 atoms, spin-polarised): from 29 s (18 k-points, bands at 13 k-points) to 4.4 min (96 k-points, bands at 109 k-points) on 16 vCPUs, summing to 7.7 min.", "r²SCAN+U+SOC single point with band energies (28 atoms, 18 k-points, bands at 13 k-points): 7.0 min on 16 vCPUs (Intel Xeon).", "r²SCAN+U+SOC single point with band energies (28 atoms, 18 k-points, with a search for the band edges over many further k-points): 27 min on 32 vCPUs (AMD EPYC).", "Together these used 21 vCPU-hours."]}}